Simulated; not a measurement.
{"fragment": "Al(CH3)I", "formula": "AlCH3I", "face": "Al₃Ti(110)", "about": "Part of a network of reactions for the thermal atomic layer deposition of Al3Ti on itself. The slab was cut from the crystal at rev-vdW-DF2's lattice (a = 3.833, c = 8.610 Å), and is 8.1 Å thick, with its lowest 57% of atoms held and Al outermost. In rev-vdW-DF2 it had the lowest surface energy of 23 endings of 9 low-index faces that aren't polar, each in its smallest cell, at chemical potentials midway between those of the film's equilibria with its two neighbouring solids. In rev-vdW-DF2's tests of this slab with Cl, CO and an adatom, a finer k-mesh than the energies' moved an energy of adsorption by up to 0.03 eV (1.9%), a wider cell (where the site was the same) by 0.007 eV (0.5%), and more held layers by 0.07 eV (4.5%), where the percentages are of those energies' mean size.", "method": "Plane-wave PAW DFT. rev-vdW-DF2 made the structures and vibrations, from starts that learned potentials proposed, and r²SCAN+rVV10, optB88-vdW and RPBE are single points on those structures. optB88-vdW is close kin to rev-vdW-DF2, so their agreement shows little, and RPBE has no dispersion, so it binds large fragments too weakly. A star marks what is adsorbed. Each fragment is alone in its cell on a clean face, where a film that grows is crowded and rough. Energies are electronic, with no zero-point energy unless they say so. The slab is Al66Ti18, with its lowest 48 atoms held, in a cell of 1.40 nm² by 25 Å, with a dipole correction. Its k-mesh is 2×2 shifted for structures and 3×3 shifted for energies, which are extrapolated from a Gaussian smearing of 0.2 eV. Each energy had a search for lower electronic states. rev-vdW-DF2's also tested for a magnet, and the other methods have spin only where it found one. Free molecules and solids were relaxed in rev-vdW-DF2 too, in cells and meshes of their own, and each method has one cutoff for them and the slab. Atoms count as bonded within 1.22 times the sum of their covalent radii plus 0.1 Å, and hollows of different stacking aren't told apart. Wavenumbers are with the slab held still, so by the reduced mass the stretch of a bond to one of its atoms is too low, by up to about half where that atom is much the lighter.", "search": "The learned potential PET-MAD relaxed 112 starts, which were made by docking it at random sites. It then tried 64 changes to the lowest. Another learned potential relaxed 144 more starts. DFT relaxed 5 of the proposed structures.", "known_errors": ["Against 9 binding energies of H, O and small molecules on Ru, Rh and Ir, derived from measurements, the mean absolute error was 0.33 eV (29% of the mean size) in rev-vdW-DF2, 0.49 (43%) in r²SCAN+rVV10, 0.33 (29%) in optB88-vdW and 0.29 (25%) in RPBE. In rev-vdW-DF2, all of them were too strong. RPBE's error is mostly that of NH₃ and two alkanes, which it binds too weakly or not at all. In rev-vdW-DF2, 7 differences between them of over 0.2 eV (0.61 on average) were 25% off, and 100% had the right sign. So rev-vdW-DF2 missed our pass mark (0.2 eV and 25%, with differences under 50% off and 85% right in sign). Trends between faces are barely tested. No measured case had a halogen, a precursor or a large ligand, or was on Mo or a compound.", "In all 26 whole reactions that were checked against tabulated enthalpies (of metal halides, carbonyls and RuO₄), all four methods put the way from the gaseous precursor to the film too far uphill, by a mean 1.6 to 1.9 eV a molecule (47% to 57% of the mean size). Their spread doesn't show this error, and how it's shared among the steps is unknown.", "A random 75 early fragments were searched again, about three times as hard and from another seed. In rev-vdW-DF2 that found a state over 0.1 eV lower (3% of a mean formation energy) in 6 of them, by at most 0.8 eV. The larger ones among them had had about 50 to 65 starts on PET-MAD, where later ones have 112."], "first_starts_that_became_something_else_on_PET-MAD": {"Al(CH3)* + I*": 21}, "formation_energy_eV": {"reaction": "Al(solid) + CH4(g) + HI(g) → Al(CH3)I* + H2(g)", "rev-vdW-DF2": -1.69, "r²SCAN+rVV10": -1.75, "optB88-vdW": -1.82, "RPBE": -1.07, "range": "0.75 eV, 47% of their mean size (0.13 eV without RPBE)", "signs": "agree"}, "in_rev-vdW-DF2": {"bonded": "Al to 4 Al and 1 Ti; I to 1 Al", "bonds_to_the_slab_Å": {"Al1–Ti(s)": [2.68], "Al1–Al(s)": [2.84, 2.93, 2.99, 3.05], "I6–Al(s)": [2.78]}, "own_bonds_Å": {"Al1–C2": 1.98, "C2–H3": 1.1, "C2–H4": 1.1, "C2–H5": 1.1, "Al1–I6": 2.85}, "bader_charge_e": -0.5, "bader_charges_e": {"Al1": 0.93, "C2": -0.72, "H3": 0.0, "H4": 0.01, "H5": -0.01, "I6": -0.72}, "work_function_eV": {"clean": 4.3, "with_it": 4.45}, "d_band_centre_of_the_bonded_atoms_when_clean_eV": 1.23, "largest_move_of_a_slab_atom_Å": 0.1, "poses_and_their_eV_above_it_on_the_structures_mesh": [["Al to 4 Al and 1 Ti; I to 1 Al", 0.0], ["Al to 4 Al and 1 Ti; I to 2 Al", 0.11]], "structure_Å": "Al1 0.00 0.00 1.40; C2 -1.06 0.48 3.00; H3 -0.50 1.19 3.64; H4 -1.27 -0.41 3.61; H5 -2.02 0.95 2.74; I6 1.91 -1.59 2.80; Ti(s) 0.22 0.04 -1.26; Al(s) -1.17 -2.14 -0.04; Al(s) 1.59 2.19 0.01; Al(s) 1.63 -2.13 0.08; Al(s) -1.17 2.25 -0.06"}, "run_times": ["a search for a fragment's poses with the learned potential PET-MAD (90 atoms): 415 s on 16 vCPUs (AMD EPYC).", "relaxations with a learned potential, and not DFT (90 atoms): 28 s on one shared H100.", "rev-vdW-DF2 relaxation of a slab, 6 runs (84 to 90 atoms): 22 to 306 s each on 16 vCPUs (AMD EPYC, Intel Xeon).", "rev-vdW-DF2 single point on a slab, with a search for lower electronic states, 3 runs (84 to 90 atoms): 16 to 505 s each on 16 vCPUs (AMD EPYC, Intel Xeon).", "r²SCAN+rVV10 single point on a slab, with a search for lower electronic states, 2 runs (84 to 90 atoms): 87 to 191 s each on 16 vCPUs (AMD EPYC, Intel Xeon).", "optB88-vdW single point on a slab, with a search for lower electronic states, 2 runs (84 to 90 atoms): 23 to 41 s each on 16 vCPUs (AMD EPYC).", "RPBE single point on a slab, with a search for lower electronic states, 2 runs (84 to 90 atoms): 21 to 31 s each on 16 vCPUs (AMD EPYC).", "rev-vdW-DF2 force constants of an adsorbate by finite differences in the DFT code (90 atoms): 438 s on 16 vCPUs (AMD EPYC)."]}